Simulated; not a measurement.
{"formula": "Ta3Al2C", "space_group": "P4_132", "property": "phonon-limited electrical resistivity", "method": {"name": "Harmonic phonons and their coupling to the electrons by linear response in r²SCAN, without spin–orbit coupling, and then the Boltzmann equation, whose result our own script scales to the converged plasma energy", "program": "dft", "known_error": "In our tests it gave 0.35 to 1.6 times the measured resistivities of 37 compounds, and typically 0.85 times."}, "notes": ["The mesh of phonons stands for a supercell 12 Å wide. The electrons' smearing of 0.4 eV, with which the phonons were calculated, can hide a weak charge-density wave. For the sums over the Fermi surface, the phonons and their coupling were interpolated onto a much denser mesh.", "The wire is a square one along an edge of the cubic cell, whose walls scatter every electron diffusely. Wires in other directions may differ: in our two tests on cubic metals, they gave up to 7% more in NiAl, and about twice as much in ReO₃.", "Spin–orbit coupling is left out, which may matter with Ta.", "In our tests on 20 superconductors, λ in r²SCAN was typically 1.5 times the value inferred from experiment."], "values": {"resistivity_300K_microohm_cm": 70, "resistivity_rise_300K_percent_per_K": 0.38, "resistivity_77K_microohm_cm": 10, "resistivity_of_8nm_wire_along_best_of_three_axes_300K_microohm_cm": 120, "current_weighted_mean_free_path_300K_nm": 5.6, "drude_lifetime_300K_fs": 14, "electronic_thermal_conductivity_by_wiedemann_franz_300K_W_per_m_K": 10, "plasma_energy_eV": 2.2, "root_mean_square_fermi_speed_1e6_m_per_s": 0.31, "states_of_both_spins_at_fermi_level_per_eV_per_atom": 0.28, "electron_phonon_coupling_lambda": 0.3, "transport_electron_phonon_coupling": 0.32, "phonon_energy_below_which_half_of_the_transport_coupling_lies_meV": 17, "phonon_energy_below_which_half_of_the_resistivity_at_77K_lies_meV": 15}, "structure": {"cell": {"a": 7.059}, "sites": [["Ta", "12d", 0.125, 0.2049, 0.4549], ["Al", "8c", 0.0704, 0.0704, 0.0704], ["C", "4a", 0.375, 0.375, 0.375]], "relaxed_in": "r²SCAN", "starting_structure": "a calculated one from the Materials Project"}, "ground_state": {"method": "r²SCAN", "program": "dft", "energy_above_hull_meV_per_atom": 0, "magnetic_order": "none"}, "notes_on_the_results": {"notes": ["In μΩ cm, the resistivity is 1207 times the transport coupling, λ_tr, over the square of the plasma energy in eV, times 0.91 for how fully 300 K excites the phonons, and times 0.99 for the rest: the current favours the states that scatter least, and the bands change within kT of the Fermi level. The rise with temperature and the value at 77 K are by Ziman's formula, which at 77 K lay 10 to 80% above the full Boltzmann equation in our tests.", "The mean free path isn't scaled to the converged plasma energy, and its convergence with the mesh for the Fermi surface wasn't checked. With an eighth of the points on the mesh for the Fermi surface, the resistivity comes out 11% lower, and the wire's differs by 11%. That is usually mostly the coarser mesh's own error, and no error bar. The full mesh's density of states is within 3% of the converged one. There were 2 runs, in which the phonons' mesh, the k-points and the Fermi surface's mesh stood for supercells of the following widths. At 12, 37 and 98 Å, the Fermi surface wasn't well resolved, and λ was 0.28. The run at 12, 37 and 147 Å gave this result. The phonons' own mesh wasn't refined. At q = (0.5, 0, 0) and q = (0.5, 0.5, 0.5) in the reciprocal axes of the cell that is given, where a distortion would double the primitive cell, the phonons are merely interpolated, so an instability there could be missed."]}, "run_times": {"this_property": ["r²SCAN single point, 2 runs (24 atoms): 9 s (32 k-points) and 26 s (256 k-points) on 4 vCPUs (AMD EPYC).", "r²SCAN relaxation (24 atoms, 108 k-points, 3 steps): 8 s on 16 vCPUs (AMD EPYC).", "r²SCAN DFPT electron–phonon coupling with its ground state, Boltzmann resistivity and Eliashberg equations, 2 runs (24 atoms, 108 k-points, 4-point q-mesh): 2.6 h (2,048-point fine k- and q-mesh) and 4.0 h (6,912-point fine k- and q-mesh) on 60 vCPUs (Intel Xeon).", "Together these used 394 vCPU-hours."]}}